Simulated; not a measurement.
{"formula": "K2Cu2Cl7", "space_group": "P-1", "property": "magnetic ground state among collinear orders", "method": {"name": "r²SCAN+rVV10", "program": "dft", "known_error": "On insulators without a U in our tests, it told rightly whether a magnet has a net moment or is an antiferromagnet in 124 of 135, missed measured ordered moments by 0.4 μB on average, and gave an order to 9 of 22 that really have none. Its competing phases and elements may have used any of our builds. Put on one zero, their energies agreed within 0.13 meV per atom in nine of ten, but about one magnetic run in fifty ended in another state."}, "notes": ["The moments are spins alone, and a site's is that within a sphere whose radius is about 0.4 of its atom's shortest bond.", "A label such as Cl2 counts that element's sites, in the structure's order."], "caution": "Some of these results are doubtful; see the notes after them.", "values": {"magnetic_order": "antiferromagnetic", "kind_of_order_is_decided_in_this_method": true, "net_moment_μB_per_formula_unit": 0.0, "site_moments_μB": {"Cu": [0.28, -0.28], "Cl2": [0.04, -0.04], "Cl3": [0.03, -0.03], "Cl4": [0.08, -0.08]}, "list_of_orders": [{"order": "the ground state's order (spins opposed in none of the Cu–Cu pairs at 3.96 Å, all at 5.81 Å and all at 6.80 Å)", "energy_meV_per_magnetic_atom": -7.4}, {"order": "spins opposed in none of the Cu–Cu pairs at 3.96 Å, all at 5.81 Å and none at 6.80 Å", "energy_meV_per_magnetic_atom": -7.1}, {"order": "spins opposed in all of the Cu–Cu pairs at 3.96 Å, none at 5.81 Å and none at 6.80 Å", "energy_meV_per_magnetic_atom": -5.5}, {"order": "spins opposed in all of the Cu–Cu pairs at 3.96 Å, none at 5.81 Å and all at 6.80 Å", "energy_meV_per_magnetic_atom": -2.1}, {"order": "parallel spins", "energy_meV_per_magnetic_atom": 0}]}, "structure": {"cell": {"a": 4.074, "b": 8.132, "c": 8.517, "alpha": 111.87, "beta": 89, "gamma": 91.14}, "sites": [["K", "2i", 0.1933, 0.3142, 0.6963], ["Cu", "2i", 0.3314, 0.1828, 0.211], ["Cl", "1a", 0, 0, 0], ["Cl", "2i", 0.3274, 0.3816, 0.0945], ["Cl", "2i", 0.3105, 0.9855, 0.3275], ["Cl", "2i", 0.2611, 0.6719, 0.6122]], "relaxed_in": "r²SCAN+rVV10", "starting_structure": "a calculated one from the Alexandria database"}, "ground_state": {"method": "r²SCAN+rVV10", "program": "dft", "energy_above_hull_meV_per_atom": 60}, "notes_on_the_results": {"notes": ["By their coarse meshes of k-points, the list's energies can be several meV off.", "The crystal's relaxation moved far from the starting structure.", "Spins are parallel out to 4.59 Å, and opposed in all of the Cu–Cu pairs at 5.81 Å and in all at 6.27 Å. The spins form (001) layers 3.3 to 4.6 Å apart, two up and two down. The pairs that Cl bridges at over 140° are Cu–Cl–Cu at 4.59 Å (180°), all parallel.", "This is the lowest state found from 22 collinear starts. The list's distances and energies, per Cu, are from rougher runs with fewer k-points, on the structure relaxed from parallel spins. With the full k-points, and relaxed only where that promised a gain, this state lies 3.4 meV per Cu below parallel spins. Relaxing this order promised next to no gain, so its structure is the one to which the parallel start relaxed. The list leaves out further states, from −0.8 up.", "In r²SCAN+rVV10, a gap as narrow as this crystal's is often half the real one, or less."]}}